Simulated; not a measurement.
{"formula": "Cs3KAg2F9", "space_group": "P-3m1", "property": "band gap", "method": {"name": "HSE06, without phonons or spin–orbit coupling", "program": "dft", "known_error": "We have no test on such magnets, and in our tests on 44 magnetic insulators of 3d metals HSE06 missed the measured gap by 0.7 eV on average."}, "notes": ["Whether the gap is direct is judged in the zone of the magnetic cell, which is twice as large as the crystal's primitive cell and folds its bands.", "The remaining notes are on the crystal's structure and ground state.", "r²SCAN can choose the wrong magnetic order, or give one to a crystal that really has none."], "caution": "The crystal's structure or ground state is in some doubt; see the notes after the results.", "structure": {"cell": {"a": 6.387, "c": 7.901}, "sites": [["Cs", "1a", 0, 0, 0], ["Cs", "2d", "1/3", "2/3", 0.3434], ["K", "1b", 0, 0, 0.5], ["Ag", "2d", "1/3", "2/3", 0.852], ["F", "3e", 0.5, 0, 0], ["F", "6i", 0.1793, 0.8207, 0.6954]], "relaxed_in": "r²SCAN", "starting_structure": "a calculated one from the Alexandria database"}, "values": {"band_gap_eV": 1.06, "gap_type": "indirect", "least_direct_gap_eV": 1.1, "sizes_of_the_largest_moments_within_atomic_spheres_μB": {"Ag": 0.76, "F": 0.2}}, "ground_state": {"method": "r²SCAN", "program": "dft", "energy_above_hull_meV_per_atom": 21, "band_gap_eV": 0.53, "magnetic_order": "antiferromagnetic"}, "notes_on_the_results": {"notes": ["The remaining notes are on the crystal's structure and ground state.", "In its magnetic order, a distortion strains the crystal by up to 1.9% and shifts atoms by up to 0.05 Å, which is averaged out in the structure that is given."]}, "run_times": {"this_property": ["HSE06 single point with band energies (30 atoms, 16 k-points, bands at 8 k-points, spin-polarised): 2.6 min on 16 vCPUs (Intel Xeon)."]}}